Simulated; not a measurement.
{"formula": "C22H34Co2N2O20", "space_group": "P-1", "property": "orbital make-up of the electronic states", "method": {"name": "r²SCAN+rVV10, with Löwdin's projections of the states", "program": "our DFT code", "known_error": "In our tests on 61 crystals, our DFT code and VASP agreed within 0.05 eV on a centre and 1 point on a share nine times in ten, but another choice of orbitals often changes a share by 10 to 60% of itself, and typically moves a centre by 0.1 eV, or by 0.3 for an early metal's d and 0.7 for a metal's p."}, "notes": ["Our DFT code projects the states on free atoms' orbitals, made orthogonal by Löwdin's method, and our own script averages over energy, so counts and shares are approximate.", "A shell's centre is the mean energy of the middle 80% of its filled states, over all its element's atoms, and its marks are the means around their 10% and 90% points. Its count includes its share of the bonds, so a formally empty shell has one too.", "Energies are from the valence-band top, and states are counted down to −12 eV. A shell may have gaps between its marks, so its centre is a mean and needn't be a level. Weight in a distant band can pull a mark far out, and the centre too.", "The shares of the highest filled and the lowest empty state are means over any states that are degenerate with them. Those within 0.3 eV can differ, since a flatter band nearby can outweigh that state.", "The rest of the states lies in shells that aren't named, such as most elements' outer s, or in no orbital, as between the atoms. Most metals' empty p shells aren't projected on, so their neighbours' counts and shares take in part of that weight.", "The remaining notes are on the crystal's structure and ground state.", "Without a U, the gap in r²SCAN+rVV10 of a compound with moments on an open d shell can be several times too narrow.", "r²SCAN+rVV10 can choose the wrong magnetic order, or give one to a crystal that really has none."], "caution": "Some of these results are doubtful; see the notes after them.", "structure": {"cell": {"a": 6.998, "b": 10.378, "c": 10.466, "alpha": 111.11, "beta": 102.1, "gamma": 89.98}, "sites": [["N", "2i", 0.0184, 0.1439, 0.5186], ["H", "2i", 0.0413, 0.7739, 0.506], ["H", "2i", 0.0893, 0.9916, 0.6898], ["H", "2i", 0.0864, 0.3338, 0.8249], ["H", "2i", 0.1343, 0.8269, 0.3207], ["H", "2i", 0.1559, 0.1791, 0.5886], ["H", "2i", 0.1573, 0.0761, 0.349], ["H", "2i", 0.1616, 0.2959, 0.3073], ["H", "2i", 0.2636, 0.9329, 0.493], ["H", "2i", 0.2649, 0.8332, 0.9059], ["H", "2i", 0.2675, 0.681, 0.6481], ["H", "2i", 0.2917, 0.334, 0.4647], ["H", "2i", 0.3188, 0.977, 0.899], ["H", "2i", 0.3245, 0.6509, 0.4972], ["H", "2i", 0.3291, 0.4446, 0.2653], ["H", "2i", 0.4107, 0.7252, 0.0619], ["H", "2i", 0.4278, 0.9748, 0.1335], ["H", "2i", 0.4378, 0.0901, 0.7691], ["Co", "1a", 0, 0, 0], ["Co", "1g", 0, 0.5, 0.5], ["C", "2i", 0.0493, 0.0341, 0.388], ["C", "2i", 0.1215, 0.9086, 0.4184], ["C", "2i", 0.1197, 0.2358, 0.0307], ["C", "2i", 0.1671, 0.4073, 0.9241], ["C", "2i", 0.1978, 0.3737, 0.0435], ["C", "2i", 0.2081, 0.5656, 0.7992], ["C", "2i", 0.2402, 0.5345, 0.9305], ["C", "2i", 0.3017, 0.4694, 0.1715], ["C", "2i", 0.347, 0.6285, 0.058], ["C", "2i", 0.3774, 0.5969, 0.1791], ["C", "2i", 0.4938, 0.3081, 0.6855], ["O", "2i", 0.0245, 0.1521, 0.913], ["O", "2i", 0.1078, 0.4756, 0.6884], ["O", "2i", 0.148, 0.1988, 0.1363], ["O", "2i", 0.163, 0.3419, 0.4078], ["O", "2i", 0.2155, 0.66, 0.5458], ["O", "2i", 0.2598, 0.9348, 0.9551], ["O", "2i", 0.2844, 0.679, 0.8056], ["O", "2i", 0.3889, 0.2104, 0.688], ["O", "2i", 0.4495, 0.0089, 0.7965], ["O", "2i", 0.4924, 0.3337, 0.5761]], "relaxed_in": "r²SCAN+rVV10", "starting_structure": "a measured one from the Crystallography Open Database"}, "values": {"filled_shells": {"N 2p": {"electrons_per_atom": 3.1, "centre_eV": -8.36, "lower_mark_eV": -10.5, "upper_mark_eV": -4.8}, "H 1s": {"electrons_per_atom": 0.5, "centre_eV": -7.65, "lower_mark_eV": -10.0, "upper_mark_eV": -4.9}, "Co 3d": {"electrons_per_atom": 7.2, "centre_eV": -1.96, "lower_mark_eV": -5.3, "upper_mark_eV": -0.2}, "C 2p": {"electrons_per_atom": 2.4, "centre_eV": -6.2, "lower_mark_eV": -9.4, "upper_mark_eV": -2.6}, "O 2p": {"electrons_per_atom": 4.8, "centre_eV": -5.07, "lower_mark_eV": -9.2, "upper_mark_eV": -2.4}}, "shares_within_0.3_eV_of_the_valence_band_top_percent": {"Co 3d": 92, "O 2p": 5, "C 2p": 2, "the rest": 1}, "shares_within_0.3_eV_of_the_conduction_band_bottom_percent": {"C 2p": 43, "Co 3d": 43, "O 2p": 11, "H 1s": 1, "the rest": 3}, "shares_of_the_highest_filled_state_percent": {"Co 3d": 90, "O 2p": 6, "C 2p": 2, "the rest": 1}, "shares_of_the_lowest_empty_state_percent": {"Co 3d": 92, "O 2p": 4, "C 2p": 3, "the rest": 1}, "other_spins_edge_below_the_valence_band_top_eV": 0.71, "other_spins_edge_above_the_conduction_band_bottom_eV": 0.16, "top_and_bottom_have_opposite_spins": false}, "ground_state": {"method": "r²SCAN+rVV10", "program": "our DFT code", "energy_above_hull_meV_per_atom": 109, "magnetic_order": "ferromagnetic", "kind_of_order_is_decided_in_this_method": false}, "notes_on_the_results": {"notes": ["What a shell has below the lowest energy that is counted, as in the 2s bands of N, O and F, is left out, so its count can be short. That limit may run through a band here, so the marks and centres of N 2p may depend on it.", "The remaining notes are on the crystal's structure and ground state.", "The magnetic order is undecided, since the lowest states are too close to rank with confidence."]}, "run_times": {"this_property": ["Our DFT code, r²SCAN+rVV10 single point with density of states (80 atoms, 36 k-points, 288-point k-mesh for the density of states, spin-polarised): 9.9 min on 16 vCPUs (AMD EPYC)."]}}